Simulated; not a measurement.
{"formula": "AgInSe2", "space_group": "R-3m", "property": "orbital make-up of the electronic states", "method": {"name": "r²SCAN, with Löwdin's projections of the states", "program": "our DFT code", "known_error": "In our tests on 61 crystals, our DFT code and VASP agreed within 0.05 eV on a centre and 1 point on a share nine times in ten, but another choice of orbitals often changes a share by 10 to 60% of itself, and typically moves a centre by 0.1 eV, or by 0.3 for an early metal's d and 0.7 for a metal's p."}, "notes": ["Our DFT code projects the states on free atoms' orbitals, made orthogonal by Löwdin's method, and our own script averages over energy, so counts and shares are approximate.", "A shell's centre is the mean energy of the middle 80% of its filled states, over all its element's atoms, and its marks are the means around their 10% and 90% points. Its count includes its share of the bonds, so a formally empty shell has one too.", "Energies are from the Fermi level, and states are counted down to −12 eV, or −17 for In 5s, In 5p and Se 4p. A shell may have gaps between its marks, so its centre is a mean and needn't be a level. Weight in a distant band can pull a mark far out, and the centre too.", "Densities of states are of both spins, and are converged to about 5%, except beside narrow peaks and in dips. Those at the Fermi level are averaged over about 0.1 eV, so beside a steep edge they take in its tail.", "The rest of the states lies in shells that aren't named, such as most elements' outer s, or in no orbital, as between the atoms. Most metals' empty p shells aren't projected on, so their neighbours' counts and shares take in part of that weight.", "These states are calculated without spin–orbit coupling, which would split In 5p and Se 4p.", "The remaining notes are on the crystal's structure and ground state.", "A real form can lie above another if it is made at high pressure or temperature. DFT can also misrank two forms, as r²SCAN puts rutile above anatase, and hcp Co above bcc.", "r²SCAN puts Cu's and Ag's filled d levels too high, so such a compound's gap is typically 0.6 to 1.1 eV too narrow, and can close."], "values": {"filled_shells": {"Ag 4d": {"electrons_per_atom": 9.9, "centre_eV": -3.44, "lower_mark_eV": -4.3, "upper_mark_eV": -2.0}, "In 5s": {"electrons_per_atom": 1.0, "centre_eV": -5.69, "lower_mark_eV": -11.0, "upper_mark_eV": -2.7}, "In 5p": {"electrons_per_atom": 1.6, "centre_eV": null, "lower_mark_eV": null, "upper_mark_eV": -1.3}, "Se 4p": {"electrons_per_atom": 4.7, "centre_eV": -2.72, "lower_mark_eV": -5.5, "upper_mark_eV": -0.6}}, "states_at_the_fermi_level_per_eV_per_atom": 0.15, "mean_states_per_eV_per_atom_in_ranges_from_the_fermi_level": {"−1.5 to 0 eV": 0.62, "−0.3 to 0 eV": 0.46, "0 to 0.3 eV": 0.06, "0 to 1.5 eV": 0.1}, "shares_at_the_fermi_level_percent": {"Se 4p": 70, "Ag 4d": 17, "In 5s": 5, "In 5p": 1, "the rest": 7}, "states_at_the_fermi_level_per_eV_per_atom_of_its_element": {"Ag 4d": 0.098, "In 5s": 0.032, "In 5p": 0.005, "Se 4p": 0.2}}, "structure": {"cell": {"a": 3.964, "c": 19.891}, "sites": [["Ag", "3a", 0, 0, 0], ["In", "3b", 0, 0, 0.5], ["Se", "6c", 0, 0, 0.2464]], "relaxed_in": "r²SCAN", "starting_structure": "a calculated one from the Materials Project"}, "ground_state": {"method": "r²SCAN", "program": "our DFT code", "energy_above_hull_meV_per_atom": 66, "magnetic_order": "none"}, "notes_on_the_results": {"notes": ["Part of In 5p lies far down, among the s bands, which pull its lower mark down to −13.2 eV, and can pull its centre too, which comes out at −6.01 eV, so neither is given as a value.", "Within 1.5 eV of the Fermi level the density of states, per eV and atom and averaged over about 0.1 eV, is highest (0.79) at −1.15 eV. Within 1.5 eV of the Fermi level it is lowest (0.057) at +0.20 eV.", "The remaining notes are on the crystal's structure and ground state.", "The crystal lies 66 meV per atom above another structure of this formula, a measured one (COD 1509409) in space group I-42d."]}, "run_times": {"this_property": ["Our DFT code, r²SCAN single point with density of states (4 atoms, 11×11×11 k-mesh, 19×19×19 k-mesh for the density of states): 19 s on 16 vCPUs (Intel Xeon)."]}}